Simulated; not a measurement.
{"formula": "Li3AsO4", "space_group": "Pmn2_1", "property": "Bader charges", "method": {"name": "r²SCAN, with Bader's analysis of the density", "program": "our DFT code", "known_error": "In our tests on over 100 crystals, our DFT code's and VASP's mean charges of an element differed by 0.01 e in the median, and by about 0.3 e at most, in perchlorates, where our DFT code's match a calculation with all the electrons."}, "notes": ["A Bader charge is not an oxidation state: in a salt it's usually smaller, and in an alloy it also counts how the atoms share the space.", "Our own script averages the atoms' charges, and gives any maximum of the density on a bond between two like atoms of a non-metal or metalloid to those atoms.", "The remaining notes are on the crystal's structure and ground state.", "The gap in r²SCAN is typically 20 to 30% too narrow, by our tests."], "structure": {"cell": {"a": 6.25, "b": 5.366, "c": 4.943}, "sites": [["Li", "2a", 0, 0.1655, 0], ["Li", "4b", 0.2478, 0.331, 0.4999], ["As", "2a", 0, 0.8296, 0.4924], ["O", "2a", 0, 0.1285, 0.602], ["O", "2a", 0, 0.8245, 0.1498], ["O", "4b", 0.2219, 0.6804, 0.6047]], "relaxed_in": "r²SCAN", "starting_structure": "a calculated one from the Materials Project"}, "values": {"mean_charges_e": {"Li": 0.9, "As": 2.81, "O": -1.38}, "mean_basin_volumes_Å3": {"Li": 3.0, "As": 7.6, "O": 16.5}}, "ground_state": {"method": "r²SCAN", "program": "our DFT code", "energy_above_hull_meV_per_atom": 0, "magnetic_order": "none"}, "run_times": {"this_property": ["Our DFT code, r²SCAN single point with Bader charges (16 atoms, 240 k-points): 21 s on 4 vCPUs (AMD EPYC)."]}}